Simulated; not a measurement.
{"formula": "Ta5Al2Sn", "space_group": "Fmmm", "property": "plasma frequency and Fermi velocity", "method": {"name": "r²SCAN", "program": "The DFT code and BoltzTraP2 26.3.1", "known_error": "In our tests on 28 metals, its plasma frequencies missed the measured ones by 13% in the median and were mostly too high, most of all in the magnets Fe and FeSn, at 1.7 and 2.6 times the measured."}, "notes": ["BoltzTraP2 interpolated the bands from 2419 irreducible k-points. The sums over the Fermi surface are at 300 K, without spin–orbit coupling. The plasma frequency is Drude's, unscreened. All electrons are taken to have one mean free path λ, which isn't calculated. Correlations that make electrons heavier are left out.", "The remaining notes are on the crystal's structure and ground state.", "r²SCAN puts grey tin, the reference for Sn, about 0.1 eV per atom too far below white tin, the metal (against the real difference in Mehl et al., arXiv:2010.07168). So a metal's formation energy can be about 0.1 eV too high for each Sn atom, as our fit to measured intermetallics also finds, with a wide scatter. That changes its energy above the hull only where elemental Sn is a competing phase."], "values": {"plasma_frequency_eV": 2.88, "rms_fermi_velocity_1e5_m_per_s": 2.92, "resistivity_times_mean_free_path_1e-16_ohm_m2": 18.6, "lowest_plasma_frequency_eV": 2.47, "highest_plasma_frequency_eV": 3.48, "resistivity_times_mean_free_path_along_best_axis_1e-16_ohm_m2": 14.6, "resistivity_times_mean_free_path_along_worst_axis_1e-16_ohm_m2": 22.2}, "structure": {"cell": {"a": 5.16, "b": 14.671, "c": 14.862}, "sites": [["Ta", "8g", 0.2445, 0, 0], ["Ta", "16m", 0, 0.1052, 0.1704], ["Ta", "16m", 0, 0.1814, 0.3991], ["Al", "8f", 0.25, 0.25, 0.25], ["Al", "8h", 0, 0.165, 0], ["Sn", "8i", 0, 0, 0.3305]], "relaxed_in": "r²SCAN", "starting_structure": "a calculated one, made by putting other elements into a structure from the Materials Project or the Crystallography Open Database and relaxing it with the learned potential PET-OMat"}, "ground_state": {"method": "r²SCAN", "program": "dft", "energy_above_hull_meV_per_atom": 31, "magnetic_order": "none"}, "notes_on_the_results": {"notes": ["The plasma frequency is 3.48 eV along a, 2.58 along b and 2.47 along c, with a root mean square of 2.88. On their own k-mesh, these sums have 0.65 states per eV and atom at the Fermi level.", "The resistivity times λ is 14.6 × 10⁻¹⁶ Ω m² along a, 21.0 along b and 22.2 along c, with a harmonic mean of 18.6."]}, "run_times": {"this_property": ["r²SCAN single point with band energies, 10 runs (16 atoms, 160 k-points): from 11 s (bands at 69 k-points) to 58 s (bands at 1,209 k-points) on 16 vCPUs (AMD EPYC), summing to 5.8 min.", "BoltzTraP2, band interpolation and Boltzmann transport, 5 runs (16 atoms, 8 bands): from 3 s (69 irreducible k-points) to 35 s (2,419 irreducible k-points) on 4 vCPUs (AMD EPYC), summing to 50 s.", "Together these used 96 vCPU-minutes."]}}